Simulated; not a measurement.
{"material": "amorphous Hf₇₁Al₂₉ oxynitride with 49% N", "family": "amorphous high-κ oxides", "design": {"base": "Hf", "second": "Al", "second_percent": 29, "third": null, "third_percent": 0, "fourth": null, "fourth_percent": 0, "nitrogen": 49}, "nominal_atomic_percent": {"Al": 11.65, "Hf": 28.51, "N": 29.32, "O": 30.52}, "method": "One cell of this glass, which learned potentials quenched from the melt and DFT then relaxed. One cell's values scatter about the glass's. Springs kept the hot anions from pairing. So fast a quench leaves more disorder than a real glass has, and the composition may really crystallise or unmix. VASP then calculated the cells in r²SCAN+rVV10 at one k-point, without spin. A cell counts as relaxed if no force is over 0.15 eV/Å. A learned potential proposes how the ions follow a strain or a field, and directions in which it slides are pinned. That can leave one cell's modulus a fifth too high. The moduli are Voigt's averages, an upper bound. Neighbours are counted within 1.32 times the cation's usual distance to its three nearest anions, and their means are over the cations. The mean bond length averages each kind of bond's median. The formation energy is from the elements' crystals and molecules, whose runs had their own cutoff and k-meshes, with no correction. The electrons' responses are plain r²SCAN's. The spectrum is of independent electrons on a finer mesh, with the empty bands raised by HSE06's shift. Tauc's line is fitted where α is 30,000 to 200,000 per cm, and no gap is given where it ends well below the cells' lowest transitions. The index is at 633 nm, from ε∞ in a finite field, with that spectrum's dispersion.", "check_against_measurements": {"summary": "Against measurements on dense films and bulk glasses of oxides and oxynitrides, this method's mean error, and its root-mean-square error in a change, were: density 1% low and 5% (45 cases); Young's modulus 18% low and 21% (29 cases); index 1% high and 3% (34 cases); dielectric constant κ 3% low and 37% (76 cases); Tauc gap 13% low and 23% (31 cases, and 1 with no value). Over amorphous materials of all sorts, they were 1% high and 2% for 50 bond lengths, and 1% high and 13% for 53 coordination numbers. No formation energy or thermal conductivity was compared.", "properties": {"density": {"bar": "met", "least_change_taken_as_resolved": "12%"}, "Young's modulus": {"bar": "missed, with an error in a change of 21% (23% among films), against a bar of 11% and 64% for predicting no change", "least_change_taken_as_resolved": "26%"}, "refractive index": {"bar": "missed, with an error in a change of 4.1% among films, against a bar of 3.5% and 19% for predicting no change", "least_change_taken_as_resolved": "7%"}, "dielectric constant κ": {"bar": "missed, with an error in a change of 37% (45% among films), against a bar of 15% and 90% for predicting no change", "least_change_taken_as_resolved": "57%"}, "Tauc gap": {"bar": "missed, with an error in a change of 23%, against a bar of 9% and 39% for predicting no change", "least_change_taken_as_resolved": "26%"}, "mean bond length": {"bar": "missed, with an error in a change of 2.7% among films, against a bar of 2% and 22% for predicting no change", "least_change_taken_as_resolved": "4%"}, "mean coordination number": {"bar": "missed, with an error in a change of 13% (15% among films), against a bar of 10% and 69% for predicting no change", "least_change_taken_as_resolved": "17%"}}}, "atoms_in_the_cell": {"Al": 11, "Hf": 29, "N": 29, "O": 31}, "density_g_per_cm3": 8.311, "youngs_modulus_gpa": 152.314, "mean_coordination": 5.25, "mean_bond_length_angstrom": 2.066, "formation_energy_ev_per_atom": -2.57, "static_dielectric_constant": 18.7, "refractive_index": 2.316, "tauc_gap_ev": 3.333, "bulk_modulus_gpa": 141.859, "shear_modulus_gpa": 57.649, "electronic_dielectric_constant": 5.063, "hse06_gap_between_levels_at_gamma_ev": 3.676, "failures": [], "structure_from_the_learned_potential": {"cubic_cell_side_angstrom": 10.856, "positions_angstrom": {"Al": [[3.314, 3.923, 1.014], [10.142, 4.06, 1.447], [6.406, 6.956, 7.692], [6.388, 7.598, 10.481], [6.641, 1.641, 9.714], [2.122, 9.936, 2.637], [5.23, 4.623, 7.659], [3.75, 2.673, 8.816], [8.718, 7.313, 5.299], [4.821, 0.003, 3.592], [9.935, 4.605, 4.714]], "Hf": [[10.272, 8.271, 2.624], [1.378, 1.819, 0.223], [2.271, 5.652, 3.547], [1.636, 4.841, 9.39], [9.667, 6.087, 10.514], [10.738, 10.758, 5.206], [4.566, 7.173, 1.993], [0.695, 2.078, 3.161], [2.346, 8.7, 5.23], [5.081, 3.566, 4.787], [7.792, 2.186, 6.55], [1.663, 6.995, 0.774], [6.769, 4.44, 10.568], [2.28, 5.079, 6.429], [4.92, 10.309, 7.967], [0.117, 7.877, 7.539], [4.105, 10.007, 0.182], [2.917, 0.95, 5.586], [3.641, 7.486, 8.208], [1.863, 10.665, 8.531], [5.875, 2.121, 2.145], [9.4, 9.175, 10.42], [7.138, 9.208, 2.643], [8.844, 0.783, 1.671], [5.315, 7.654, 5.118], [7.31, 5.492, 2.691], [9.707, 0.601, 8.571], [9.752, 4.79, 7.682], [7.917, 9.733, 6.718]], "N": [[6.446, 3.789, 3.292], [5.996, 6.081, 0.678], [9.198, 0.597, 6.466], [2.651, 3.213, 10.265], [8.531, 4.916, 1.116], [7.199, 7.795, 6.251], [0.746, 9.248, 3.79], [10.791, 6.329, 8.845], [7.075, 0.466, 2.606], [4.709, 1.699, 4.275], [1.146, 1.631, 5.026], [5.647, 8.129, 8.877], [3.532, 1.093, 7.707], [2.951, 8.679, 1.365], [3.446, 7.264, 4.04], [0.032, 9.586, 8.863], [1.524, 10.228, 6.467], [0.491, 4.976, 0.328], [9.07, 3.645, 6.071], [3.18, 10.289, 4.134], [6.192, 7.129, 3.282], [1.964, 7.21, 6.852], [3.325, 9.347, 9.048], [3.175, 5.646, 1.683], [10.666, 7.844, 0.532], [3.44, 4.297, 7.966], [3.23, 4.335, 4.805], [8.938, 9.585, 1.576], [4.913, 6.276, 6.715]], "O": [[1.345, 0.505, 1.906], [9.932, 0.826, 3.432], [0.733, 6.684, 2.651], [8.153, 7.573, 10.249], [2.628, 0.416, 10.492], [5.863, 9.569, 4.23], [4.995, 3.453, 0.906], [5.823, 8.779, 0.951], [6.449, 5.435, 8.701], [9.771, 8.841, 6.06], [10.36, 2.312, 1.121], [5.613, 0.207, 9.775], [0.71, 5.242, 5.039], [7.223, 2.275, 0.432], [4.528, 0.393, 1.793], [6.427, 0.236, 6.79], [6.054, 3.443, 6.555], [8.632, 8.391, 3.833], [8.684, 4.573, 9.365], [2.125, 2.998, 1.995], [5.542, 2.975, 9.201], [8.78, 5.859, 4.135], [8.293, 9.772, 8.591], [10.378, 3.789, 3.193], [9.61, 6.45, 6.585], [9.155, 0.4, 10.496], [0.802, 4.119, 7.647], [2.66, 6.564, 9.81], [7.982, 1.9, 8.528], [0.579, 1.466, 9.157], [4.212, 8.958, 6.446]]}}, "structure_relaxed_by_dft": {"cubic_cell_side_angstrom": 10.84, "positions_angstrom": {"Al": [[3.32, 3.93, 1.007], [10.117, 4.042, 1.43], [6.375, 6.938, 7.693], [6.359, 7.579, 10.461], [6.647, 1.636, 9.712], [2.135, 9.939, 2.639], [5.211, 4.591, 7.69], [3.743, 2.639, 8.814], [8.706, 7.307, 5.288], [4.853, 0.01, 3.624], [9.919, 4.62, 4.692]], "Hf": [[10.253, 8.232, 2.636], [1.379, 1.833, 0.233], [2.257, 5.592, 3.489], [1.633, 4.819, 9.35], [9.637, 6.072, 10.486], [10.715, 10.753, 5.19], [4.566, 7.173, 1.987], [0.687, 2.093, 3.161], [2.346, 8.679, 5.216], [5.1, 3.585, 4.808], [7.751, 2.173, 6.524], [1.671, 7.018, 0.737], [6.746, 4.422, 10.57], [2.297, 5.058, 6.388], [4.943, 10.27, 7.963], [0.108, 7.862, 7.519], [4.11, 10.022, 0.199], [2.91, 0.942, 5.59], [3.625, 7.489, 8.189], [1.861, 10.655, 8.54], [5.853, 2.116, 2.171], [9.357, 9.161, 10.405], [7.133, 9.2, 2.655], [8.822, 0.79, 1.661], [5.306, 7.626, 5.11], [7.3, 5.501, 2.663], [9.678, 0.612, 8.565], [9.728, 4.78, 7.639], [7.907, 9.715, 6.677]], "N": [[6.447, 3.81, 3.303], [5.995, 6.073, 0.711], [9.178, 0.59, 6.462], [2.665, 3.209, 10.258], [8.499, 4.878, 1.085], [7.197, 7.752, 6.261], [0.76, 9.224, 3.778], [10.761, 6.315, 8.81], [7.062, 0.467, 2.623], [4.754, 1.716, 4.29], [1.147, 1.634, 5.026], [5.635, 8.146, 8.853], [3.538, 1.066, 7.708], [2.956, 8.668, 1.38], [3.441, 7.211, 4.038], [0.022, 9.585, 8.843], [1.544, 10.21, 6.452], [0.478, 4.943, 0.303], [9.034, 3.643, 6.034], [3.204, 10.279, 4.136], [6.203, 7.146, 3.285], [1.962, 7.185, 6.84], [3.317, 9.325, 9.064], [3.172, 5.66, 1.631], [10.631, 7.828, 0.526], [3.418, 4.252, 7.94], [3.235, 4.303, 4.767], [8.919, 9.573, 1.586], [4.9, 6.235, 6.711]], "O": [[1.356, 0.524, 1.916], [9.921, 0.821, 3.436], [0.743, 6.666, 2.616], [8.118, 7.558, 10.25], [2.635, 0.432, 10.483], [5.879, 9.551, 4.263], [5.0, 3.449, 0.914], [5.795, 8.764, 0.95], [6.355, 5.459, 8.761], [9.763, 8.844, 6.042], [10.343, 2.296, 1.125], [5.621, 0.197, 9.769], [0.733, 5.202, 5.0], [7.216, 2.254, 0.457], [4.525, 0.402, 1.821], [6.413, 0.247, 6.769], [6.056, 3.433, 6.583], [8.622, 8.425, 3.857], [8.628, 4.603, 9.3], [2.125, 3.042, 2.018], [5.53, 2.962, 9.204], [8.808, 5.905, 4.073], [8.278, 9.756, 8.558], [10.335, 3.789, 3.177], [9.654, 6.425, 6.505], [9.092, 0.4, 10.473], [0.797, 4.107, 7.618], [2.656, 6.546, 9.77], [7.96, 1.912, 8.504], [0.571, 1.463, 9.169], [4.203, 8.921, 6.451]]}}, "run_times": ["melt and quench on the learned potential PET-MAD-S 1.6 (with VASP's single points, to correct its pressure), 6 runs (100 to 102 atoms): 6,987 to 9,511 s each on 4 vCPUs (AMD EPYC, Intel Xeon).", "r²SCAN+rVV10 relaxation in VASP, 6 runs (100 to 102 atoms): 401 to 915 s each on 16 vCPUs (AMD EPYC, Intel Xeon).", "r²SCAN response to a field in VASP, 4 runs (100 to 102 atoms): 836 to 1,969 s each on 16 vCPUs (AMD EPYC, Intel Xeon).", "r²SCAN+rVV10 force constants in VASP, 4 runs (100 to 102 atoms): 501 to 774 s each on 16 vCPUs (AMD EPYC, Intel Xeon).", "r²SCAN+rVV10 elastic constants in VASP, 6 runs (100 to 102 atoms): 813 to 1,361 s each on 16 vCPUs (AMD EPYC).", "HSE06 levels in VASP, 4 runs (100 to 102 atoms): 156 to 279 s each on 16 vCPUs (AMD EPYC).", "r²SCAN optical spectrum in VASP, 4 runs (100 to 102 atoms): 504 to 549 s each on 16 vCPUs (AMD EPYC)."]}